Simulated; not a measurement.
{"formula": "Mg2ZnO3", "space_group": "Cmc2_1", "property": "lattice thermal conductivity", "of": {"temperature_K": 300}, "method": {"name": "the phonons' Boltzmann equation with three-phonon, four-phonon and isotope scattering, and wave-like tunnelling between branches, on forces from r²SCAN", "program": "The DFT code, phono3py 4.13 and FourPhonon 1.3, with our own scripts for the force constants", "known_error": "In our test of r²SCAN near 300 K on 44 crystals that are bonded in three dimensions, it lay typically 13% above single crystals' measured values and 50% above polycrystals', and one in ten was off by a factor of 2."}, "notes": ["Mg and Zn are ordered here on sites with like surroundings, over which a real sample may mix them at random. The conductivity is the ordered model's. Scattering by disorder is left out, so the disordered alloy's may be several times lower, above all where it mixes unlike masses.", "The conductivity is a mean over directions, for the perfect lattice as it is at 0 K, whether or not that survives to this temperature.", "The force constants were fitted to the forces in 118 randomly displaced supercells, with Born charges found by perturbation theory with r²SCAN.", "The strongest bonds set the cubic forces' share, which says little of a loosely held atom.", "The carriers' medians are weighted by the heat that each mode carries, and that of the free path needn't be the product of the other two. These medians follow whichever modes still carry the heat, so more scattering can raise them.", "Branches are counted from the lowest at each wavevector.", "The phonons' mesh has 810 wavevectors, and a listed mode's share of the heat is that of all its equivalent wavevectors together. The modes nearest Γ also stand for the longer waves that the mesh misses, so their shares, and those of the lowest frequencies, depend on the mesh.", "Tunnelling between branches is in the conductivity, and is left out of the shares of the heat and of the medians.", "The grains' walls are taken to scatter every phonon. The values by axis within one grain have the bulk crystal's tunnelling.", "An element's sites are numbered in the order in which the structure lists them.", "Wavevectors q are in the reciprocal axes of the conventional cell.", "The remaining notes are on the crystal's structure and ground state.", "The gap in r²SCAN is typically 20 to 30% too narrow, by our tests."], "caution": "The crystal's structure or ground state is in some doubt; see the notes after the results.", "values": {"conductivity_W_per_m_K": 30, "conductivity_by_axis_W_per_m_K": {"a": 26, "b": 27, "c": 36}, "isotopically_pure_conductivity_W_per_m_K": 31, "conductivity_in_100_nm_grains_W_per_m_K": 15, "conductivity_by_axis_within_one_100_nm_grain_W_per_m_K": {"a": 11, "b": 12, "c": 20}, "frequency_below_which_heat_is_carried_in_100_nm_grains_cm-1": {"50%": 120, "90%": 281}, "percent_of_heat_by_the_lowest_three_branches_in_100_nm_grains": 53, "lattice_thermal_diffusivity_mm2_per_s": 11, "isochoric_heat_capacity_MJ_per_m3_K": 2.63, "heat_carriers": {"median_free_path_nm": 110, "median_speed_km_per_s": 3.5, "median_lifetime_ps": 29, "percent_of_heat_capacity_that_carries_half_the_heat": 1.2}, "frequency_below_which_heat_is_carried_cm-1": {"50%": 80, "90%": 228}, "percent_of_heat_by_frequency_cm-1": {"0 to 50": 25, "50 to 100": 38, "100 to 150": 15, "150 to 200": 7, "200 to 250": 7, "250 to 300": 3, "over 300": 4}, "percent_of_heat_by_branch": {"1": 26, "2": 27, "3": 22, "4": 2, "5": 2, "6": 1, "7 to 36": 21}, "modes_that_carry_the_most_heat": [{"branch": 3, "at": "q = (0, 1/9, 0)", "equivalent_wavevectors": 2, "frequency_cm-1": 47, "speed_km_per_s": 7.1, "lifetime_ps": 120, "percent_of_heat": 2.7}, {"branch": 3, "at": "q = (1/5, 0, 0)", "equivalent_wavevectors": 2, "frequency_cm-1": 49, "speed_km_per_s": 7.1, "lifetime_ps": 120, "percent_of_heat": 2.7}, {"branch": 3, "at": "q = (1/5, 1/9, 1/9)", "equivalent_wavevectors": 8, "frequency_cm-1": 84, "speed_km_per_s": 6.7, "lifetime_ps": 35, "percent_of_heat": 2.2}, {"branch": 3, "at": "q = (1/5, 1/9, 0)", "equivalent_wavevectors": 4, "frequency_cm-1": 68, "speed_km_per_s": 6.9, "lifetime_ps": 59, "percent_of_heat": 2.2}, {"branch": 3, "at": "q = (1/5, 0, 1/9)", "equivalent_wavevectors": 4, "frequency_cm-1": 69, "speed_km_per_s": 6.8, "lifetime_ps": 52, "percent_of_heat": 1.9}, {"branch": 3, "at": "q = (0, 1/9, 1/9)", "equivalent_wavevectors": 4, "frequency_cm-1": 67, "speed_km_per_s": 6.8, "lifetime_ps": 49, "percent_of_heat": 1.8}, {"branch": 2, "at": "q = (1/5, 1/9, 1/9)", "equivalent_wavevectors": 8, "frequency_cm-1": 42, "speed_km_per_s": 3.5, "lifetime_ps": 100, "percent_of_heat": 1.8}, {"branch": 2, "at": "q = (1/5, 0, 0)", "equivalent_wavevectors": 2, "frequency_cm-1": 27, "speed_km_per_s": 3.9, "lifetime_ps": 230, "percent_of_heat": 1.6}], "heat_capacity_weighted_anharmonic_linewidth_percent_of_frequency": 0.69, "cubic_forces_at_classical_thermal_displacements_percent_of_harmonic": 19, "four_phonon_percent_of_heat_carrying_phonons_scattering": 5, "tunnelling_percent_of_conductivity": 1}, "structure": {"cell": {"a": 9.781, "b": 5.645, "c": 5.131}, "sites": [["Mg", "8b", 0.1663, 0.168, 0], ["Zn", "4a", 0, 0.3324, 0.4979], ["O", "4a", 0, 0.3329, 0.8865], ["O", "8b", 0.1677, 0.1648, 0.3856]], "relaxed_in": "r²SCAN", "starting_structure": "a calculated one from the Alexandria database"}, "ground_state": {"method": "r²SCAN", "program": "dft", "energy_above_hull_meV_per_atom": 72, "magnetic_order": "none"}, "notes_on_the_results": {"notes": ["The conductivity would be 5% higher without four-phonon scattering, and 3% lower in the relaxation-time approximation.", "Our own correction for the longest sound waves, which phono3py's mesh samples poorly, gives 12% of the conductivity.", "By the fitted force constants, the lowest optical mode at Γ is 133 cm⁻¹, moving the atoms mostly along a, with 69% of its kinetic energy on Zn, 17% on O (13% on O2) and 14% on Mg; and the lowest mode of the waves that double the cell, at q = (0, 0, 1/2), is 101 cm⁻¹, moving the atoms mostly along b, with 60% of its kinetic energy on Zn, 22% on O (13% on O2) and 18% on Mg.", "A separate calculation of its harmonic spectrum, by frozen waves, found no imaginary mode at its own wavevectors.", "The remaining notes are on the crystal's structure and ground state.", "Another structure of this formula, one from the Materials Project in space group P-3m1, lies 38 meV per atom below the crystal."]}, "run_times": {"this_property": ["Drawing of randomly displaced supercells: 1 s on 4 vCPUs (AMD EPYC).", "r²SCAN single point, 86 runs: from 10 s (36 atoms, 12 k-points) to 31 s (60 atoms, 6 k-points) on 4 vCPUs (AMD EPYC), summing to 28 min.", "r²SCAN single point, 36 runs: from 10 s (48 atoms, 12 k-points) to 18 s (60 atoms, 9 k-points) on 16 vCPUs (AMD EPYC), summing to 7.0 min.", "r²SCAN DFPT permittivity and Born charges with their ground state (12 atoms, 72 k-points, further k-points of its own for the field's response): 10 s on 16 vCPUs (AMD EPYC).", "phono3py and FourPhonon, phonon Boltzmann transport with three-phonon scattering and randomly sampled four-phonon processes, after a fit of force constants to given forces (12 atoms, 810 three-phonon q-points): 4.7 min on 16 vCPUs (AMD EPYC).", "Together these used 5.0 vCPU-hours."]}}